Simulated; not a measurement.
{"formula": "Sr5In2Bi6", "space_group": "Pbam", "property": "Bader charges", "method": {"name": "r²SCAN+rVV10, with Bader's analysis of the density", "program": "our DFT code", "known_error": "In our tests on over 100 crystals, our DFT code's and VASP's mean charges of an element differed by 0.01 e in the median, and by about 0.3 e at most, in perchlorates, where our DFT code's match a calculation with all the electrons."}, "notes": ["Sites are numbered by element in the order of the structure's list, and are given only where an element's atoms differ by 0.05 e or more.", "A Bader charge is not an oxidation state: in a salt it's usually smaller, and in an alloy it also counts how the atoms share the space.", "Our own script averages the atoms' charges, and gives any maximum of the density on a bond between two like atoms of a non-metal or metalloid to those atoms.", "Electrons between the atoms, as in an electride, count as an atom's unless the density has a maximum there.", "The values leave out spin–orbit coupling.", "The remaining notes are on the crystal's structure and ground state.", "A crystal with this formula and space group has been made, but this one began from another, predicted structure, and needn't have the same arrangement of atoms."], "caution": "The crystal's structure or ground state is in some doubt; see the notes after the results.", "values": {"mean_charges_e": {"Sr": 1.39, "In": 0.19, "Bi": -1.22}, "charges_of_unlike_sites_e": {"Bi1": -1.04, "Bi2": -1.08, "Bi3": -1.53}, "mean_basin_volumes_Å3": {"Sr": 21.5, "In": 29.0, "Bi": 49.5}}, "structure": {"cell": {"a": 12.845, "b": 15.033, "c": 4.79}, "sites": [["Sr", "2a", 0, 0, 0], ["Sr", "4g", 0.0881, 0.2478, 0], ["Sr", "4g", 0.1697, 0.5226, 0], ["In", "4h", 0.1681, 0.7138, 0.5], ["Bi", "4g", 0.1657, 0.8277, 0], ["Bi", "4h", 0.0302, 0.4021, 0.5], ["Bi", "4h", 0.1526, 0.0924, 0.5]], "relaxed_in": "r²SCAN+rVV10", "starting_structure": "a calculated one from the Alexandria database"}, "ground_state": {"method": "r²SCAN+rVV10", "program": "our DFT code", "energy_above_hull_meV_per_atom": 0, "magnetic_order": "none"}, "notes_on_the_results": {"notes": ["The remaining notes are on the crystal's structure and ground state.", "The ground state's bands, in r²SCAN+rVV10, touch or overlap only slightly, and that functional can close a real gap.", "Spin–orbit coupling takes the ground state's density of states at the Fermi level from 0.02 to 0.05 per eV per atom."]}, "run_times": {"this_property": ["Our DFT code, r²SCAN+rVV10 single point with Bader charges (26 atoms, 96 k-points): 31 s on 16 vCPUs (AMD EPYC)."]}}